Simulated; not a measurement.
{"series": "O K edges: added H atoms in amorphous In–Ga–Zn oxides in which Zn is 1/3 of the cations", "what_changes": "how much of the rest is Ga, in place of In, and the rate of cooling where the members' names differ in it", "about": "These values are gathered from the members' own records, and the series may have further members that aren't given here. A pair of members is compared in the methods that have both. The methods disagree on it if two put it in opposite orders, each by more than any stated margin, and it's otherwise too close to tell if one is within that margin. Signs are counted likewise. A percentage is null where the mean size is within the margin. Agreement between methods doesn't show that they're right.", "quantities": [{"quantity": "the mean over a film of the change from the perfect film in the edge of a hydroxyl's O at charge +1, in eV", "methods_and_checks": ["Plane-wave PAW DFT in VASP 6.6.1, with the potentials In_d, Ga_d_GW, Zn, O and H, at 450 eV, in a periodic amorphous cell of about 72 metal atoms, made self-consistent at the one k-point (¼, ¼, ¼). Each run begins with a rough one in PBEsol, which in a charged cell gives a BRMIX warning, as it starts from neutral atoms. Every run is a single point at a structure that r²SCAN relaxed in our DFT code, in a cell that a learned potential had quenched. A defect's structure is a minimum from a search about one site. It needn't be the lowest there, nor its charge the stable one. The cell has one defect for about 100 O, and a uniform background cancels any charge. Its O are matched to the perfect film's by the least movement, which also names any vacant site, and a distance from the defect is from the nearest of that site and its H. The O K edge is the absorption of X-rays by one O's 1s electron, in the dipole approximation, as the mean of three polarisations. The cell is made self-consistent, without spin, with a whole 1s electron or half of one taken from that O and from the cell, in the meta-GGA r²SCAN or LAK. With that density held, the empty levels are found at four special k-points. A line's energy is its level, plus the cost in total energy of the whole hole in the same functional, plus one constant for each method, which puts crystalline ZnO's highest peak at 537.6 eV, the median of seven published spectra, which span 1.1 eV. Lines are Gaussians, 1 eV wide at half height, and there are no vibrations or excitations of a second electron. Everything is for 528 to 548 eV. The edge is where the cross-section first reaches 0.25 Mb, the mean energy is weighted by it, and a peak is a maximum that stands out by 3% of the highest. An initial-state shift is the depth of r²SCAN's 1s level with no hole, less the mean in the perfect cell. For that, the levels of the half of the atoms that lie furthest from the defect are aligned with the perfect cell's. The O is the hydroxyl's, or at a vacancy the one within 4 Å whose level the vacancy changes most, up or down. It's compared with the O at the same site of the perfect film. A film's spectrum would be the mean over all its O. The initial-state shifts aren't corrected for the charged defect's periodic images or background. In, Ga and Zn count as bonded to O within 2.65, 2.35 and 2.5 Å, and to H within 2.45, 2.2 and 2.25, and H to O within 1.3. At three sites in r²SCAN with a whole hole, a 3×3×3 mesh in place of the four k-points changed the cross-section by 1% on average, and moved the edge and peaks by at most 0.1 eV, though a faint peak can come or go. No larger cell was tried, and no second code has repeated a spectrum. Six measured peaks of crystalline β-Ga₂O₃, In₂O₃ and Mg(OH)₂ were compared with our nearest ones. On the scale that we had fixed beforehand, from the highest peaks of ZnO and MgO, r²SCAN's with a whole hole were 1.0 eV off on average, or 30% of the peaks' spacing, which misses our bar of 15%. That matched different peaks of MgO, so after seeing the spectra we set the scale here on ZnO alone. On it the miss is 0.5 eV (15%) with a whole hole in either functional, which is no fresh test. Half a hole does as well on the oxides, but gives no separate first peak in the hydroxide. The heights weren't checked, and we found no measured spectrum of a film like these or of a defect. Sites with no such form, which can be most of them, give no value. Two sites that lead to one form count once, and a quantity is over those that have it in all its methods. The methods share their atoms, so they can agree on a difference that is only the sample's scatter."], "members": [{"member": "In:Ga:Zn = 2:0:1, cooled at 30 K/ps", "note": "Over 32 values, with a standard error of about 0.06. In 10, the form leaves a lasting rearrangement of the film. In 4, the form lies over another that a wider search found at its site. In 2, the form relaxes to another structure in HSE06.", "r²SCAN, whole hole": 1.84, "r²SCAN, half a hole": 2.04, "LAK, whole hole": 1.93}, {"member": "In:Ga:Zn = 5:1:3, cooled at 10 K/ps", "note": "Over 25 values, with a standard error of about 0.06. In 2, the form lies over another that a wider search found at its site. In 6, the form leaves a lasting rearrangement of the film. In 2, the form relaxes to another structure in HSE06.", "r²SCAN, whole hole": 1.83, "r²SCAN, half a hole": 2.01, "LAK, whole hole": 1.94}, {"member": "In:Ga:Zn = 3:1:2, cooled at 10 K/ps", "note": "Over 29 values, with a standard error of about 0.08. In 4, the form leaves a lasting rearrangement of the film. In 2, the form lies over another that a wider search found at its site. In 2, the form relaxes to another structure in HSE06.", "r²SCAN, whole hole": 1.95, "r²SCAN, half a hole": 2.14, "LAK, whole hole": 2.04}, {"member": "In:Ga:Zn = 4:2:3, cooled at 10 K/ps", "note": "Over 24 values, with a standard error of about 0.08. In 3, the form lies over another that a wider search found at its site. In 5, the form leaves a lasting rearrangement of the film. In 2, the form relaxes to another structure in HSE06.", "r²SCAN, whole hole": 1.81, "r²SCAN, half a hole": 1.97, "LAK, whole hole": 1.89}, {"member": "In:Ga:Zn = 1:1:1, cooled at 10 K/ps", "note": "Over 66 values, with a standard error of about 0.05. In 13, the form lies over another that a wider search found at its site. In 21, the form leaves a lasting rearrangement of the film. In 1, the form relaxes to another structure in HSE06.", "r²SCAN, whole hole": 1.86, "r²SCAN, half a hole": 2.02, "LAK, whole hole": 1.94}, {"member": "In:Ga:Zn = 1:3:2, cooled at 10 K/ps", "note": "Over 35 values, with a standard error of about 0.06. In 4, the form lies over another that a wider search found at its site. In 4, the form leaves a lasting rearrangement of the film.", "r²SCAN, whole hole": 1.83, "r²SCAN, half a hole": 2.01, "LAK, whole hole": 1.89}, {"member": "In:Ga:Zn = 0:2:1, cooled at 10 K/ps", "note": "Over 32 values, with a standard error of about 0.08. In 13, the form leaves a lasting rearrangement of the film. In 1, the form lies over another that a wider search found at its site.", "r²SCAN, whole hole": 1.67, "r²SCAN, half a hole": 1.82, "LAK, whole hole": 1.76}], "agreement": {"margin": 0.12, "all methods": {"on_each_member's_sign": {"agree": 7, "disagree": 0}, "on_each_pair's_order": {"agree": 7, "disagree": 0, "too_close_to_tell": 14}}, "r²SCAN, half a hole against r²SCAN, whole hole": {"on_each_member's_sign": {"agree": 7, "disagree": 0}, "on_each_pair's_order": {"agree": 7, "disagree": 0, "too_close_to_tell": 14}, "mean_difference": 0.174, "mean_absolute_difference_as_percent_of_the_mean_size": 9.5, "mean_absolute_difference_in_changes_between_members_as_percent_of_their_mean_size": null}, "LAK, whole hole against r²SCAN, whole hole": {"on_each_member's_sign": {"agree": 7, "disagree": 0}, "on_each_pair's_order": {"agree": 7, "disagree": 0, "too_close_to_tell": 14}, "mean_difference": 0.0857, "mean_absolute_difference_as_percent_of_the_mean_size": 4.7, "mean_absolute_difference_in_changes_between_members_as_percent_of_their_mean_size": null}}}, {"quantity": "the mean over a film of the change from the perfect film in the mean energy of a hydroxyl's O at charge +1, in eV", "methods_and_checks": ["Plane-wave PAW DFT in VASP 6.6.1, with the potentials In_d, Ga_d_GW, Zn, O and H, at 450 eV, in a periodic amorphous cell of about 72 metal atoms, made self-consistent at the one k-point (¼, ¼, ¼). Each run begins with a rough one in PBEsol, which in a charged cell gives a BRMIX warning, as it starts from neutral atoms. Every run is a single point at a structure that r²SCAN relaxed in our DFT code, in a cell that a learned potential had quenched. A defect's structure is a minimum from a search about one site. It needn't be the lowest there, nor its charge the stable one. The cell has one defect for about 100 O, and a uniform background cancels any charge. Its O are matched to the perfect film's by the least movement, which also names any vacant site, and a distance from the defect is from the nearest of that site and its H. The O K edge is the absorption of X-rays by one O's 1s electron, in the dipole approximation, as the mean of three polarisations. The cell is made self-consistent, without spin, with a whole 1s electron or half of one taken from that O and from the cell, in the meta-GGA r²SCAN or LAK. With that density held, the empty levels are found at four special k-points. A line's energy is its level, plus the cost in total energy of the whole hole in the same functional, plus one constant for each method, which puts crystalline ZnO's highest peak at 537.6 eV, the median of seven published spectra, which span 1.1 eV. Lines are Gaussians, 1 eV wide at half height, and there are no vibrations or excitations of a second electron. Everything is for 528 to 548 eV. The edge is where the cross-section first reaches 0.25 Mb, the mean energy is weighted by it, and a peak is a maximum that stands out by 3% of the highest. An initial-state shift is the depth of r²SCAN's 1s level with no hole, less the mean in the perfect cell. For that, the levels of the half of the atoms that lie furthest from the defect are aligned with the perfect cell's. The O is the hydroxyl's, or at a vacancy the one within 4 Å whose level the vacancy changes most, up or down. It's compared with the O at the same site of the perfect film. A film's spectrum would be the mean over all its O. The initial-state shifts aren't corrected for the charged defect's periodic images or background. In, Ga and Zn count as bonded to O within 2.65, 2.35 and 2.5 Å, and to H within 2.45, 2.2 and 2.25, and H to O within 1.3. At three sites in r²SCAN with a whole hole, a 3×3×3 mesh in place of the four k-points changed the cross-section by 1% on average, and moved the edge and peaks by at most 0.1 eV, though a faint peak can come or go. No larger cell was tried, and no second code has repeated a spectrum. Six measured peaks of crystalline β-Ga₂O₃, In₂O₃ and Mg(OH)₂ were compared with our nearest ones. On the scale that we had fixed beforehand, from the highest peaks of ZnO and MgO, r²SCAN's with a whole hole were 1.0 eV off on average, or 30% of the peaks' spacing, which misses our bar of 15%. That matched different peaks of MgO, so after seeing the spectra we set the scale here on ZnO alone. On it the miss is 0.5 eV (15%) with a whole hole in either functional, which is no fresh test. Half a hole does as well on the oxides, but gives no separate first peak in the hydroxide. The heights weren't checked, and we found no measured spectrum of a film like these or of a defect. Sites with no such form, which can be most of them, give no value. Two sites that lead to one form count once, and a quantity is over those that have it in all its methods. The methods share their atoms, so they can agree on a difference that is only the sample's scatter."], "members": [{"member": "In:Ga:Zn = 2:0:1, cooled at 30 K/ps", "note": "Over 32 values, with a standard error of about 0.04. In 10, the form leaves a lasting rearrangement of the film. In 4, the form lies over another that a wider search found at its site. In 2, the form relaxes to another structure in HSE06.", "r²SCAN, whole hole": 1.02, "r²SCAN, half a hole": 1.5, "LAK, whole hole": 1.04}, {"member": "In:Ga:Zn = 5:1:3, cooled at 10 K/ps", "note": "Over 25 values, with a standard error of about 0.05. In 2, the form lies over another that a wider search found at its site. In 6, the form leaves a lasting rearrangement of the film. In 2, the form relaxes to another structure in HSE06.", "r²SCAN, whole hole": 1.03, "r²SCAN, half a hole": 1.48, "LAK, whole hole": 1.06}, {"member": "In:Ga:Zn = 3:1:2, cooled at 10 K/ps", "note": "Over 29 values, with a standard error of about 0.04. In 4, the form leaves a lasting rearrangement of the film. In 2, the form lies over another that a wider search found at its site. In 2, the form relaxes to another structure in HSE06.", "r²SCAN, whole hole": 0.95, "r²SCAN, half a hole": 1.45, "LAK, whole hole": 0.97}, {"member": "In:Ga:Zn = 4:2:3, cooled at 10 K/ps", "note": "Over 24 values, with a standard error of about 0.05. In 3, the form lies over another that a wider search found at its site. In 5, the form leaves a lasting rearrangement of the film. In 2, the form relaxes to another structure in HSE06.", "r²SCAN, whole hole": 0.93, "r²SCAN, half a hole": 1.38, "LAK, whole hole": 0.96}, {"member": "In:Ga:Zn = 1:1:1, cooled at 10 K/ps", "note": "Over 66 values, with a standard error of about 0.02. In 13, the form lies over another that a wider search found at its site. In 21, the form leaves a lasting rearrangement of the film. In 1, the form relaxes to another structure in HSE06.", "r²SCAN, whole hole": 0.87, "r²SCAN, half a hole": 1.33, "LAK, whole hole": 0.9}, {"member": "In:Ga:Zn = 1:3:2, cooled at 10 K/ps", "note": "Over 35 values, with a standard error of about 0.04. In 4, the form lies over another that a wider search found at its site. In 4, the form leaves a lasting rearrangement of the film.", "r²SCAN, whole hole": 0.86, "r²SCAN, half a hole": 1.3, "LAK, whole hole": 0.89}, {"member": "In:Ga:Zn = 0:2:1, cooled at 10 K/ps", "note": "Over 32 values, with a standard error of about 0.05. In 13, the form leaves a lasting rearrangement of the film. In 1, the form lies over another that a wider search found at its site.", "r²SCAN, whole hole": 0.87, "r²SCAN, half a hole": 1.26, "LAK, whole hole": 0.9}], "agreement": {"margin": 0.07, "all methods": {"on_each_member's_sign": {"agree": 7, "disagree": 0}, "on_each_pair's_order": {"agree": 9, "disagree": 0, "too_close_to_tell": 12}}, "r²SCAN, half a hole against r²SCAN, whole hole": {"on_each_member's_sign": {"agree": 7, "disagree": 0}, "on_each_pair's_order": {"agree": 11, "disagree": 0, "too_close_to_tell": 10}, "mean_difference": 0.453, "mean_absolute_difference_as_percent_of_the_mean_size": 48.5, "mean_absolute_difference_in_changes_between_members_as_percent_of_their_mean_size": 47.2}, "LAK, whole hole against r²SCAN, whole hole": {"on_each_member's_sign": {"agree": 7, "disagree": 0}, "on_each_pair's_order": {"agree": 10, "disagree": 0, "too_close_to_tell": 11}, "mean_difference": 0.0271, "mean_absolute_difference_as_percent_of_the_mean_size": 2.9, "mean_absolute_difference_in_changes_between_members_as_percent_of_their_mean_size": 5.6}}}, {"quantity": "the mean over a film of the edge of a hydroxyl's O at charge +1, in eV", "methods_and_checks": ["Plane-wave PAW DFT in VASP 6.6.1, with the potentials In_d, Ga_d_GW, Zn, O and H, at 450 eV, in a periodic amorphous cell of about 72 metal atoms, made self-consistent at the one k-point (¼, ¼, ¼). Each run begins with a rough one in PBEsol, which in a charged cell gives a BRMIX warning, as it starts from neutral atoms. Every run is a single point at a structure that r²SCAN relaxed in our DFT code, in a cell that a learned potential had quenched. A defect's structure is a minimum from a search about one site. It needn't be the lowest there, nor its charge the stable one. The cell has one defect for about 100 O, and a uniform background cancels any charge. Its O are matched to the perfect film's by the least movement, which also names any vacant site, and a distance from the defect is from the nearest of that site and its H. The O K edge is the absorption of X-rays by one O's 1s electron, in the dipole approximation, as the mean of three polarisations. The cell is made self-consistent, without spin, with a whole 1s electron or half of one taken from that O and from the cell, in the meta-GGA r²SCAN or LAK. With that density held, the empty levels are found at four special k-points. A line's energy is its level, plus the cost in total energy of the whole hole in the same functional, plus one constant for each method, which puts crystalline ZnO's highest peak at 537.6 eV, the median of seven published spectra, which span 1.1 eV. Lines are Gaussians, 1 eV wide at half height, and there are no vibrations or excitations of a second electron. Everything is for 528 to 548 eV. The edge is where the cross-section first reaches 0.25 Mb, the mean energy is weighted by it, and a peak is a maximum that stands out by 3% of the highest. An initial-state shift is the depth of r²SCAN's 1s level with no hole, less the mean in the perfect cell. For that, the levels of the half of the atoms that lie furthest from the defect are aligned with the perfect cell's. The O is the hydroxyl's, or at a vacancy the one within 4 Å whose level the vacancy changes most, up or down. It's compared with the O at the same site of the perfect film. A film's spectrum would be the mean over all its O. The initial-state shifts aren't corrected for the charged defect's periodic images or background. In, Ga and Zn count as bonded to O within 2.65, 2.35 and 2.5 Å, and to H within 2.45, 2.2 and 2.25, and H to O within 1.3. At three sites in r²SCAN with a whole hole, a 3×3×3 mesh in place of the four k-points changed the cross-section by 1% on average, and moved the edge and peaks by at most 0.1 eV, though a faint peak can come or go. No larger cell was tried, and no second code has repeated a spectrum. Six measured peaks of crystalline β-Ga₂O₃, In₂O₃ and Mg(OH)₂ were compared with our nearest ones. On the scale that we had fixed beforehand, from the highest peaks of ZnO and MgO, r²SCAN's with a whole hole were 1.0 eV off on average, or 30% of the peaks' spacing, which misses our bar of 15%. That matched different peaks of MgO, so after seeing the spectra we set the scale here on ZnO alone. On it the miss is 0.5 eV (15%) with a whole hole in either functional, which is no fresh test. Half a hole does as well on the oxides, but gives no separate first peak in the hydroxide. The heights weren't checked, and we found no measured spectrum of a film like these or of a defect. Sites with no such form, which can be most of them, give no value. Two sites that lead to one form count once, and a quantity is over those that have it in all its methods. The methods share their atoms, so they can agree on a difference that is only the sample's scatter."], "members": [{"member": "In:Ga:Zn = 2:0:1, cooled at 30 K/ps", "note": "Over 32 values, with a standard error of about 0.07. In 10, the form leaves a lasting rearrangement of the film. In 4, the form lies over another that a wider search found at its site. In 2, the form relaxes to another structure in HSE06.", "r²SCAN, whole hole": 533.25, "r²SCAN, half a hole": 533.28, "LAK, whole hole": 533.3}, {"member": "In:Ga:Zn = 5:1:3, cooled at 10 K/ps", "note": "Over 25 values, with a standard error of about 0.09. In 2, the form lies over another that a wider search found at its site. In 6, the form leaves a lasting rearrangement of the film. In 2, the form relaxes to another structure in HSE06.", "r²SCAN, whole hole": 533.28, "r²SCAN, half a hole": 533.29, "LAK, whole hole": 533.34}, {"member": "In:Ga:Zn = 3:1:2, cooled at 10 K/ps", "note": "Over 29 values, with a standard error of about 0.07. In 4, the form leaves a lasting rearrangement of the film. In 2, the form lies over another that a wider search found at its site. In 2, the form relaxes to another structure in HSE06.", "r²SCAN, whole hole": 533.44, "r²SCAN, half a hole": 533.5, "LAK, whole hole": 533.48}, {"member": "In:Ga:Zn = 4:2:3, cooled at 10 K/ps", "note": "Over 24 values, with a standard error of about 0.07. In 3, the form lies over another that a wider search found at its site. In 5, the form leaves a lasting rearrangement of the film. In 2, the form relaxes to another structure in HSE06.", "r²SCAN, whole hole": 533.34, "r²SCAN, half a hole": 533.38, "LAK, whole hole": 533.38}, {"member": "In:Ga:Zn = 1:1:1, cooled at 10 K/ps", "note": "Over 66 values, with a standard error of about 0.05. In 13, the form lies over another that a wider search found at its site. In 21, the form leaves a lasting rearrangement of the film. In 1, the form relaxes to another structure in HSE06.", "r²SCAN, whole hole": 533.57, "r²SCAN, half a hole": 533.67, "LAK, whole hole": 533.59}, {"member": "In:Ga:Zn = 1:3:2, cooled at 10 K/ps", "note": "Over 35 values, with a standard error of about 0.07. In 4, the form lies over another that a wider search found at its site. In 4, the form leaves a lasting rearrangement of the film.", "r²SCAN, whole hole": 533.67, "r²SCAN, half a hole": 533.82, "LAK, whole hole": 533.66}, {"member": "In:Ga:Zn = 0:2:1, cooled at 10 K/ps", "note": "Over 32 values, with a standard error of about 0.06. In 13, the form leaves a lasting rearrangement of the film. In 1, the form lies over another that a wider search found at its site.", "r²SCAN, whole hole": 533.97, "r²SCAN, half a hole": 534.16, "LAK, whole hole": 533.96}], "agreement": {"margin": 0.13, "all methods": {"on_each_member's_sign": {"agree": 7, "disagree": 0}, "on_each_pair's_order": {"agree": 15, "disagree": 0, "too_close_to_tell": 6}}, "r²SCAN, half a hole against r²SCAN, whole hole": {"on_each_member's_sign": {"agree": 7, "disagree": 0}, "on_each_pair's_order": {"agree": 15, "disagree": 0, "too_close_to_tell": 6}, "mean_difference": 0.0829, "mean_absolute_difference_as_percent_of_the_mean_size": 0.0, "mean_absolute_difference_in_changes_between_members_as_percent_of_their_mean_size": 26.5}, "LAK, whole hole against r²SCAN, whole hole": {"on_each_member's_sign": {"agree": 7, "disagree": 0}, "on_each_pair's_order": {"agree": 15, "disagree": 0, "too_close_to_tell": 6}, "mean_difference": 0.0271, "mean_absolute_difference_as_percent_of_the_mean_size": 0.0, "mean_absolute_difference_in_changes_between_members_as_percent_of_their_mean_size": 11.0}}}, {"quantity": "the mean over a film of the mean energy of a hydroxyl's O at charge +1, in eV", "methods_and_checks": ["Plane-wave PAW DFT in VASP 6.6.1, with the potentials In_d, Ga_d_GW, Zn, O and H, at 450 eV, in a periodic amorphous cell of about 72 metal atoms, made self-consistent at the one k-point (¼, ¼, ¼). Each run begins with a rough one in PBEsol, which in a charged cell gives a BRMIX warning, as it starts from neutral atoms. Every run is a single point at a structure that r²SCAN relaxed in our DFT code, in a cell that a learned potential had quenched. A defect's structure is a minimum from a search about one site. It needn't be the lowest there, nor its charge the stable one. The cell has one defect for about 100 O, and a uniform background cancels any charge. Its O are matched to the perfect film's by the least movement, which also names any vacant site, and a distance from the defect is from the nearest of that site and its H. The O K edge is the absorption of X-rays by one O's 1s electron, in the dipole approximation, as the mean of three polarisations. The cell is made self-consistent, without spin, with a whole 1s electron or half of one taken from that O and from the cell, in the meta-GGA r²SCAN or LAK. With that density held, the empty levels are found at four special k-points. A line's energy is its level, plus the cost in total energy of the whole hole in the same functional, plus one constant for each method, which puts crystalline ZnO's highest peak at 537.6 eV, the median of seven published spectra, which span 1.1 eV. Lines are Gaussians, 1 eV wide at half height, and there are no vibrations or excitations of a second electron. Everything is for 528 to 548 eV. The edge is where the cross-section first reaches 0.25 Mb, the mean energy is weighted by it, and a peak is a maximum that stands out by 3% of the highest. An initial-state shift is the depth of r²SCAN's 1s level with no hole, less the mean in the perfect cell. For that, the levels of the half of the atoms that lie furthest from the defect are aligned with the perfect cell's. The O is the hydroxyl's, or at a vacancy the one within 4 Å whose level the vacancy changes most, up or down. It's compared with the O at the same site of the perfect film. A film's spectrum would be the mean over all its O. The initial-state shifts aren't corrected for the charged defect's periodic images or background. In, Ga and Zn count as bonded to O within 2.65, 2.35 and 2.5 Å, and to H within 2.45, 2.2 and 2.25, and H to O within 1.3. At three sites in r²SCAN with a whole hole, a 3×3×3 mesh in place of the four k-points changed the cross-section by 1% on average, and moved the edge and peaks by at most 0.1 eV, though a faint peak can come or go. No larger cell was tried, and no second code has repeated a spectrum. Six measured peaks of crystalline β-Ga₂O₃, In₂O₃ and Mg(OH)₂ were compared with our nearest ones. On the scale that we had fixed beforehand, from the highest peaks of ZnO and MgO, r²SCAN's with a whole hole were 1.0 eV off on average, or 30% of the peaks' spacing, which misses our bar of 15%. That matched different peaks of MgO, so after seeing the spectra we set the scale here on ZnO alone. On it the miss is 0.5 eV (15%) with a whole hole in either functional, which is no fresh test. Half a hole does as well on the oxides, but gives no separate first peak in the hydroxide. The heights weren't checked, and we found no measured spectrum of a film like these or of a defect. Sites with no such form, which can be most of them, give no value. Two sites that lead to one form count once, and a quantity is over those that have it in all its methods. The methods share their atoms, so they can agree on a difference that is only the sample's scatter."], "members": [{"member": "In:Ga:Zn = 2:0:1, cooled at 30 K/ps", "note": "Over 32 values, with a standard error of about 0.04. In 10, the form leaves a lasting rearrangement of the film. In 4, the form lies over another that a wider search found at its site. In 2, the form relaxes to another structure in HSE06.", "r²SCAN, whole hole": 539.27, "r²SCAN, half a hole": 539.88, "LAK, whole hole": 539.26}, {"member": "In:Ga:Zn = 5:1:3, cooled at 10 K/ps", "note": "Over 25 values, with a standard error of about 0.05. In 2, the form lies over another that a wider search found at its site. In 6, the form leaves a lasting rearrangement of the film. In 2, the form relaxes to another structure in HSE06.", "r²SCAN, whole hole": 539.34, "r²SCAN, half a hole": 539.95, "LAK, whole hole": 539.34}, {"member": "In:Ga:Zn = 3:1:2, cooled at 10 K/ps", "note": "Over 29 values, with a standard error of about 0.06. In 4, the form leaves a lasting rearrangement of the film. In 2, the form lies over another that a wider search found at its site. In 2, the form relaxes to another structure in HSE06.", "r²SCAN, whole hole": 539.32, "r²SCAN, half a hole": 539.98, "LAK, whole hole": 539.31}, {"member": "In:Ga:Zn = 4:2:3, cooled at 10 K/ps", "note": "Over 24 values, with a standard error of about 0.04. In 3, the form lies over another that a wider search found at its site. In 5, the form leaves a lasting rearrangement of the film. In 2, the form relaxes to another structure in HSE06.", "r²SCAN, whole hole": 539.35, "r²SCAN, half a hole": 540.0, "LAK, whole hole": 539.34}, {"member": "In:Ga:Zn = 1:1:1, cooled at 10 K/ps", "note": "Over 66 values, with a standard error of about 0.03. In 13, the form lies over another that a wider search found at its site. In 21, the form leaves a lasting rearrangement of the film. In 1, the form relaxes to another structure in HSE06.", "r²SCAN, whole hole": 539.43, "r²SCAN, half a hole": 540.14, "LAK, whole hole": 539.41}, {"member": "In:Ga:Zn = 1:3:2, cooled at 10 K/ps", "note": "Over 35 values, with a standard error of about 0.05. In 4, the form lies over another that a wider search found at its site. In 4, the form leaves a lasting rearrangement of the film.", "r²SCAN, whole hole": 539.43, "r²SCAN, half a hole": 540.18, "LAK, whole hole": 539.41}, {"member": "In:Ga:Zn = 0:2:1, cooled at 10 K/ps", "note": "Over 32 values, with a standard error of about 0.05. In 13, the form leaves a lasting rearrangement of the film. In 1, the form lies over another that a wider search found at its site.", "r²SCAN, whole hole": 539.68, "r²SCAN, half a hole": 540.49, "LAK, whole hole": 539.66}], "agreement": {"margin": 0.08, "all methods": {"on_each_member's_sign": {"agree": 7, "disagree": 0}, "on_each_pair's_order": {"agree": 10, "disagree": 0, "too_close_to_tell": 11}}, "r²SCAN, half a hole against r²SCAN, whole hole": {"on_each_member's_sign": {"agree": 7, "disagree": 0}, "on_each_pair's_order": {"agree": 12, "disagree": 0, "too_close_to_tell": 9}, "mean_difference": 0.686, "mean_absolute_difference_as_percent_of_the_mean_size": 0.1, "mean_absolute_difference_in_changes_between_members_as_percent_of_their_mean_size": 61.0}, "LAK, whole hole against r²SCAN, whole hole": {"on_each_member's_sign": {"agree": 7, "disagree": 0}, "on_each_pair's_order": {"agree": 10, "disagree": 0, "too_close_to_tell": 11}, "mean_difference": -0.0129, "mean_absolute_difference_as_percent_of_the_mean_size": 0.0, "mean_absolute_difference_in_changes_between_members_as_percent_of_their_mean_size": 5.8}}}]}